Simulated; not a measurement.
{"film": "amorphous Ga–Zn oxide (Ga:Zn = 2:1)", "defect": "an oxygen vacancy", "method": "Plane-wave PAW DFT in VASP 6.6.1, with the potentials In_d, Ga_d_GW, Zn, O and H, at 450 eV, in a periodic amorphous cell of about 72 metal atoms, made self-consistent at the one k-point (¼, ¼, ¼). Each run begins with a rough one in PBEsol, which in a charged cell gives a BRMIX warning, as it starts from neutral atoms. Every run is a single point at a structure that r²SCAN relaxed in our DFT code, in a cell that a learned potential had quenched. A defect's structure is a minimum from a search about one site. It needn't be the lowest there, nor its charge the stable one. The cell has one defect for about 100 O, and a uniform background cancels any charge. Its O are matched to the perfect film's by the least movement, which also names any vacant site, and a distance from the defect is from the nearest of that site and its H. r²SCAN and LAK are meta-GGAs, and HSE06 is a screened hybrid. A shift is a core electron's binding energy, as XPS sees it, less its element's mean in the perfect cell. An initial-state shift has no hole, and is that of the depth of r²SCAN's 1s level, for the metals too. A shift with the hole comes from the cost in total energy of taking an electron from one atom's O 1s, In 3d, Ga 2p or Zn 2p shell and out of the cell, while the valence electrons relax, without spin, and the atoms and the other core electrons are held. That cost less the 1s level's depth is set against its mean over eight O, or two atoms of that metal, drawn at random from the perfect cell, and the difference is added to the initial-state shift. A defect's cell is aligned with the perfect one on the levels of the half of the atoms that lie furthest from the defect. The atoms described are any hydroxyl's O, the nearest metal to any H on metal and, where electrons are trapped, the nearby metal or pair of metals whose spheres gain most s electrons in r²SCAN. Beside an H, those must also match the metals that hold the electrons in our DFT code. If that leaves no O or no metal, the most changed one is added, which is that within 4 Å whose 1s level the defect moves most, up or down. In, Ga and Zn count as bonded to O within 2.65, 2.35 and 2.5 Å, and to H within 2.45, 2.2 and 2.25, and H to O within 1.3.", "film's_making": "The film is modelled by 8 cubic, periodic and stoichiometric cells of 168 atoms, with no surface and no hydrogen of their own. A learned potential cooled each from a melt, at 10 K/ps from 1,900 to 700 K, at no pressure. r²SCAN relaxed the cells to zero pressure, though a cube keeps a shear stress of about 1 GPa, and aged them: it put a vacancy (neutral, and +2) or a proton at each O, or a hydride beside each metal atom, relaxed, undid that and relaxed again, and kept any form that was over 0.04 eV lower with no O–O or metal–metal bond. A wider search can still find lower ones. A sputtered or ALD film isn't made so, and its structure may differ.", "known_errors": "An initial-state shift can have the wrong sign beside a defect: in our first 450 or so defects, r²SCAN's hole added 0.4 to 1.0 eV at a hydroxyl, and took 0.3 to 1.0 eV from a metal with trapped electrons, 0.2 ± 0.1 from a hydride's metal and 0.1 ± 0.2 from an O beside a vacancy. Beside a charged defect that was alone, with no free carriers, the shifts would be roughly 0.2 eV higher for each positive charge and lower for each negative one, which can be 100% of them, and that isn't added. The few drawn atoms leave the zero of the shifts with a hole unsure by about 0.04 eV, or 8% of a shift of 0.5 eV. In five defects' cells, a cutoff of 600 eV or four k-points moved r²SCAN's shifts by at most 0.01 eV, or 2% of their mean size. Between gases, such shifts were within about 5% of those of PySCF with all electrons, though each metal had only two or three gases. No larger cell was tried, and no second code has repeated a film.", "lab_check": "Against hydroxyls' measured O 1s shifts in eight crystalline hydroxides and oxyhydroxides, r²SCAN's were 14% (0.16 eV) off on average, mostly too small, which passes our bar of 25%. LAK's and HSE06's were 12% off. In amorphous InGaZnO₄, ZnGa₂O₄ and ZnAl₂O₄, seven separations of O 1s from a metal's line, less the same in that metal's own oxide, were 92% (0.23 eV) off in r²SCAN, which misses that bar, though the sources themselves scatter by 0.1 to 0.3 eV. The shifts of metal–metal bonds in GaSe and InSe had the right sign and were 33% too small, but are too few for a test. No shift at a vacancy or a hydride was checked.", "series": "XPS shifts: oxygen vacancies in amorphous Ga–Zn oxide (Ga:Zn = 2:1)", "cell": {"name": "cell 8, site 148", "atoms_with_no_defect": "Ga48 Zn24 O96", "side_Å": 12.94, "film's_density_g/cm³": 5.08}, "charge": "0", "metals_about_the_vacant_site_in_the_perfect_film": "Ga2Zn", "atoms_within_4_Å_of_the_defect_or_described_below,_by_their_numbers_in_this_cell,_xyz_in_Å": "the vacant site: 0.00 0.00 0.00; Ga 32: 0.10 0.47 1.52; Zn 49: 1.53 -0.86 0.02; O 78: 0.95 -0.71 -1.86; Ga 31: -0.66 0.14 -2.17; O 94: -2.22 0.37 -1.12; Ga 40: -2.37 -0.82 0.31; O 163: -1.63 -0.36 1.93; O 81: 1.12 -2.57 0.77; O 115: -0.23 2.40 1.80; O 124: -1.95 -2.48 -0.45; O 140: 1.35 0.33 2.96; O 158: -0.04 3.26 -0.69; Zn 57: -0.37 -3.42 -0.11; O 112: 3.39 -0.45 0.44; Zn 62: 2.91 0.85 1.83; O 141: -0.60 1.68 -3.12; Ga 28: 1.10 3.35 0.81; Zn 54: -1.68 3.30 0.27; Ga 16: 0.58 -2.16 -2.98; O 166: 2.70 2.46 0.77; O 130: -1.06 -1.31 -3.34", "atoms": [{"line": "O 1s of atom 94", "is": "the most changed O within 4 Å", "neighbours_(and_how_many_O_each_metal_has)": "Ga at 1.87 Å (4 O), Ga at 1.90 Å (4 O), Ga at 1.91 Å (4 O)", "from_the_defect_Å": 2.51, "in_the_perfect_film": "Ga at 1.84 Å (4 O), Ga at 1.85 Å (4 O), Ga at 2.00 Å (5 O)", "moved_from_there_Å": 0.09, "initial-state_shift_in_r²SCAN_eV": 0.94, "of_which_the_change_from_the_perfect_film_eV": 0.9, "shift_with_the_hole_eV": {"r²SCAN": 0.84, "LAK": 0.85, "HSE06": 0.87}}, {"line": "Ga 2p of atom 32", "is": "a metal with a share of the trapped electrons", "neighbours": "O at 1.91, 1.96 and 1.99 Å; nearest metal Zn at 2.46 Å", "from_the_defect_Å": 1.59, "in_the_perfect_film": "O at 1.82, 1.83, 1.86 and 1.87 Å; nearest metal Ga at 2.92 Å", "moved_from_there_Å": 0.3, "s_electrons_gained_in_r²SCAN": 0.17, "initial-state_shift_in_r²SCAN_eV": -0.11, "of_which_the_change_from_the_perfect_film_eV": -0.2, "shift_with_the_hole_eV": {"r²SCAN": -0.66, "LAK": -0.66, "HSE06": -0.72}}], "other_atoms_within_4_Å": {"columns": "the atom (and its neighbours), its distance from the defect in Å, its initial-state shift in r²SCAN, and the change in that from the perfect film, in eV", "rows": ["Zn 49 (3 O, was 4 O) 1.75 -0.14 0.45", "O 78 (Ga2Zn) 2.20 0.03 0.65", "Ga 31 (4 O, was 5 O) 2.28 0.36 0.45", "Ga 40 (4 O) 2.52 0.29 0.33", "O 163 (Ga3) 2.55 0.48 0.00", "O 81 (GaZn2) 2.91 -0.92 -0.04", "O 115 (Ga2Zn2, was Ga2Zn) 3.01 0.40 0.08", "O 124 (Ga2Zn) 3.19 -0.03 0.21", "O 140 (Ga2Zn) 3.27 -0.27 -0.34", "O 158 (Ga2Zn) 3.33 0.06 -0.19", "Zn 57 (4 O) 3.44 -0.15 0.01", "O 112 (GaZn2) 3.44 -0.65 -0.02", "Zn 62 (4 O) 3.54 0.00 0.04", "O 141 (Ga2Zn) 3.59 0.01 0.28", "Ga 28 (4 O) 3.62 0.17 0.03", "Zn 54 (4 O, was 3 O) 3.71 0.44 -0.33", "Ga 16 (4 O) 3.73 0.15 0.36", "O 166 (GaZn2) 3.73 -0.04 0.03", "O 130 (Ga3) 3.74 0.22 0.31"]}, "initial-state_shifts_in_r²SCAN_of_the_cell's_95_O": {"mean_change_from_the_perfect_film_of_the_12_within_4_Å_eV": 0.16, "greatest_eV": {"here": 0.94, "at_the_same_sites_in_the_perfect_film": 0.85}, "number_over_+0.8_eV": {"here": 3, "at_the_same_sites_in_the_perfect_film": 1}}, "mean_seconds_for_one_hole_on_16_vCPUs,_with_the_last_two_starting_from_r²SCAN's_orbitals": {"the start in PBEsol": 212, "r²SCAN": 250, "LAK": 230, "HSE06": 2106}, "run_times": ["r²SCAN ground state, with core levels and field gradients, in VASP, 2 runs (167 to 168 atoms): 382 to 736 s each on 16 vCPUs (AMD EPYC, Intel Xeon).", "single points with a core hole in r²SCAN, then LAK, then HSE06, in VASP, 2 runs (167 atoms): 2,682 to 2,916 s each on 16 vCPUs (Intel Xeon).", "LAK ground state, with core levels and field gradients, in VASP (167 atoms): 604 s on 16 vCPUs (Intel Xeon).", "HSE06 ground state, with core levels and field gradients, in VASP (167 atoms): 3,218 s on 16 vCPUs (AMD EPYC)."]}